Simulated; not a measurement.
{"molecule": "Si(NMe2)3(OEt)", "what": "The cross section and rate for the ionisation of tris(dimethylamino)(ethoxy)silane by electrons, with its polarisability, in the gas", "formula": "C8H23N3OSi", "ligands": {"NMe2": "dimethylamido", "OEt": "ethoxo"}, "about": "Each species is calculated as one molecule in vacuum, in its lowest form found. Molecules are chosen to fill series, and some have never been made.", "series": ["The ions of Si(OEt)X3, in the gas", "The ions of Si(NMe2)3X, in the gas", "The ions of Si(NMe2)ₙ(OEt), in the gas", "The ions of Si(NMe2)₄₋ₙ(OEt)ₙ, in the gas"], "method": {"structure": "The lowest form found of the neutral, a singlet, from starts that the learned potential OrbMol-v2 proposed. It was relaxed in ωB97X-D3(BJ), in PySCF.", "cross_section": "The binary-encounter-Bethe (BEB) model of Kim and Rudd (Phys. Rev. A 50, 3954), a formula with no fitted constant, on the binding and kinetic energies of Hartree–Fock orbitals from PySCF 2.15.1. Those are in def2-TZVP. The level with the largest share (98%) of the orbital that ωB97X-D3(BJ)'s ion lacks is moved to ωB97M-V's vertical ionisation energy, as is any that lies above that, and the others keep Hartree–Fock's energies, which are often too deep. The rates depend strongly on those levels, so they're rougher than the peak. It's the total over all the ions that a collision gives, but leaves out excitation followed by autoionisation. Orbitals of like energies are listed together. Atoms beyond Ne have that basis uncontracted, and SBKJC core potentials, after Huo and Kim (Chem. Phys. Lett. 319, 576). Ionisation from those cores is left out.", "on_G₀W₀'s_levels": "The same sum, on ωB97X-D3(BJ)'s orbitals in that basis, with their binding energies from PySCF's G₀W₀ (density-fitted, by analytic continuation), and with no level moved. Each estimates a band of the photoelectron spectrum, without spin–orbit coupling, though beyond about 20 eV a real band often breaks up into satellites. Levels that DFT puts deeper than 40 eV only keep DFT's energies, and are marked so. A level's make-up is Löwdin's, in the free atoms' orbitals.", "dipole_and_polarisability": "ωB97M-V without its VV10 term, in PySCF, with all electrons in x2c-TZVPPall and diffuse functions. The polarisability is the electronic part alone, from the dipole in small static fields."}, "checks_against_measurements": ["On 13 measured peak cross sections of main-group molecules (etchants, CO2 and halides of Si, Ga, Ge and Sn), BEB on Hartree–Fock's levels is off by a mean of 1.54 Å² (20.6%), and it misses the limits that were set beforehand (20% in values, 50% in their differences, and 85% of those with the right sign). Its mean signed error is -9.8%, and its largest is 3.71 Å². Its differences between related molecules are 38% off, and 10 of the 11 that are clearly not zero have the right sign. On those 13, BEB on G₀W₀'s levels is off by 22.7%, and misses the limits too. On 7 more (alcohols, oxides of nitrogen and C2H2), which are too few to judge, the two are off by 12.5% and 20.6%, or 16.1% and 19.5% with a rough value for SiMe4.", "The rates, and the cross sections away from the peak, aren't checked.", "On 240 measured photoelectron bands up to 20 eV, of 50 small closed-shell molecules with no metal (matched in order), G₀W₀ is off by a mean of 0.24 eV (1.6%) and at most 1.0 eV, which passes the limit of 3% that was set beforehand. On 58 measured first bands of closed shells, many with heavy atoms, G₀W₀ is off by a mean of 0.15 eV (1.3%) and at most 0.5 eV, which passes the limit of 3% that was set beforehand. Radicals' aren't checked.", "On 16 measured polarisabilities (of hydrides, halides, three metallocenes and OsO4), ωB97M-V is off by a mean of 0.31 Å³ (3.6%), which passes the limit of 6% that was set beforehand, as do its trends. It had no case like this one, so this counts as unchecked."], "vertical_ionisation_energy_eV": {"ωB97M-V": 7.87, "PBE0-D3(BJ)": 7.39, "r²SCAN-D4": 7.06, "B2GP-PLYP-D3(BJ)": 7.91}, "Hartree–Fock_orbitals_[binding_eV,kinetic_eV,electrons]": [[9.2, 43.6, 2, "moved to the ionisation energy"], [9.7, 41.5, 4], [11.9, 52.4, 2], [12.3, 43.1, 2], [13.1, 37.5, 4], [13.7, 33.4, 6], [14.1, 32.8, 4], [14.5, 27.5, 6], [14.8, 35.3, 2], [15.5, 39.1, 2], [16.0, 33.8, 6], [16.5, 29.7, 6], [17.1, 31.1, 2], [17.7, 31.1, 4], [18.0, 29.6, 2], [19.1, 34.7, 2], [22.6, 38.9, 6], [23.8, 34.1, 2], [25.7, 36.8, 6], [27.3, 38.9, 2], [32.1, 47.3, 4], [32.7, 45.2, 2], [36.4, 67.2, 2], [305.9, 436.0, 16], [422.4, 601.8, 6], [558.6, 794.3, 2]], "BEB_cross_section_Å²": {"8 eV": 0.0227, "10 eV": 0.479, "12 eV": 1.34, "15 eV": 3.51, "20 eV": 10.0, "30 eV": 20.5, "50 eV": 29.8, "70 eV": 32.1, "100 eV": 31.6, "200 eV": 25.4, "500 eV": 15.0, "1000 eV": 9.12}, "its_peak": {"eV": 78, "Å²": 32.2}, "BEB_rate_coefficient_for_Maxwellian_electrons_m³_per_s": {"kT = 2 eV": {"value": 8e-16, "with_the_methods'_highest_and_lowest_ionisation_energies": [7.9e-16, 1.1e-15]}, "kT = 3 eV": {"value": 5.8e-15, "with_the_methods'_highest_and_lowest_ionisation_energies": [5.8e-15, 6.9e-15]}, "kT = 5 eV": {"value": 3.7e-14, "with_the_methods'_highest_and_lowest_ionisation_energies": [3.7e-14, 4.1e-14]}, "kT = 10 eV": {"value": 2e-13, "with_the_methods'_highest_and_lowest_ionisation_energies": [2e-13, 2.1e-13]}}, "on_G₀W₀'s_levels": {"G₀W₀_levels_[binding_eV,kinetic_eV,electrons,make-up]": [[8.1, 45.1, 2, "73% N 2p"], [8.7, 42.6, 4, "68% N 2p"], [10.5, 55.9, 2, "62% O 2p"], [11.1, 47.5, 2, "43% O 2p, 26% H 1s"], [12.2, 38.5, 4, "34% N 2p, 32% C 2p"], [12.9, 33.7, 6, "53% C 2p, 34% H 1s"], [13.2, 33.8, 4, "46% C 2p, 32% H 1s"], [13.7, 28.5, 6, "58% C 2p, 37% H 1s"], [13.7, 32.7, 2, "49% C 2p, 29% H 1s"], [14.2, 38.6, 2, "56% C 2p, 20% O 2p"], [14.9, 34.1, 6, "50% C 2p, 25% N 2p"], [15.2, 30.4, 6, "51% C 2p, 23% H 1s"], [15.7, 30.7, 2, "49% C 2p, 21% H 1s"], [16.2, 31.4, 4, "40% C 2p, 23% N 2p"], [16.4, 28.3, 2, "46% C 2p"], [17.5, 34.7, 2, "34% C 2p"], [20.1, 40.1, 6, "31% H 1s, 26% C 2s"], [21.1, 34.3, 2, "25% C 2s, 23% H 1s"], [22.7, 38.0, 6, "47% C 2s, 31% H 1s"], [23.9, 40.1, 2, "51% C 2s, 26% H 1s"], [27.5, 47.3, 6, "44% N 2s, 24% C 2s"], [30.7, 66.5, 2, "61% O 2s"], [279.9, 435.5, 16, "99% C 1s", "DFT's"], [391.3, 601.3, 6, "100% N 1s", "DFT's"], [522.2, 793.8, 2, "100% O 1s", "DFT's"]], "BEB_cross_section_Å²": {"10 eV": 0.749, "12 eV": 1.91, "15 eV": 5.11, "20 eV": 13.1, "30 eV": 24.9, "50 eV": 34.7, "70 eV": 36.8, "100 eV": 35.9, "200 eV": 28.4, "500 eV": 16.7, "1000 eV": 10.1}, "its_peak": {"eV": 74, "Å²": 36.9}, "BEB_rate_coefficient_for_Maxwellian_electrons_m³_per_s": {"kT = 2 eV": 1.1e-15, "kT = 3 eV": 8e-15, "kT = 5 eV": 4.9e-14, "kT = 10 eV": 2.5e-13}, "agreement": "Its first level, at 8.12 eV, is 3% above ωB97M-V's vertical ionisation energy. Its peak is 14% above that on Hartree–Fock's levels, and its rate at kT = 3 eV is 37% above theirs."}, "in_ωB97M-V": {"dipole_moment_D": 0.98, "mean_polarisability_Å³": 22.7}, "atoms_in_ωB97X-D3(BJ)_Å": "Si 0.000 0.000 0.000; C 1.323 -2.246 -0.817; N 0.930 -0.888 -1.127; C 1.644 -0.308 -2.244; H 2.387 -2.318 -0.511; H 1.185 -2.910 -1.691; H 0.711 -2.648 0.004; H 1.485 -0.902 -3.164; H 2.738 -0.267 -2.065; H 1.285 0.712 -2.432; C 2.378 0.573 1.298; N 0.940 0.418 1.376; C 0.374 0.960 2.594; H 2.686 1.638 1.317; H 2.879 0.071 2.148; H 2.760 0.128 0.369; H -0.716 0.820 2.607; H 0.791 0.456 3.487; H 0.581 2.043 2.703; C -1.328 -1.757 1.720; N -1.372 -0.826 0.612; C -2.564 -0.964 -0.203; H -0.376 -1.667 2.261; H -2.150 -1.568 2.436; H -1.427 -2.807 1.379; H -3.476 -0.781 0.396; H -2.548 -0.239 -1.028; H -2.651 -1.978 -0.641; C -0.015 3.525 -0.106; C -1.071 2.443 -0.272; O -0.530 1.286 -0.889; H 0.415 3.792 -1.084; H -0.452 4.432 0.342; H 0.801 3.173 0.543; H -1.520 2.190 0.706; H -1.892 2.808 -0.913", "run_times": ["ωB97X-D3(BJ) relaxations of a neutral species, with its vibrations, and its single points in four functionals and with spin–orbit coupling, and its ions at that structure, its Hartree–Fock orbitals and its dipole in small fields, in PySCF (36 atoms): 3,079 s on 16 vCPUs (Intel Xeon).", "ωB97X-D3(BJ) single points of a neutral and its cation, with the neutral's Hartree–Fock orbitals and G0W0 levels, in PySCF (36 atoms): 412 s on 16 vCPUs (AMD EPYC)."]}